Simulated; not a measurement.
{"formula": "LiGdS2", "space_group": "R-3m", "property": "relaxed structure and formation energy", "method": {"name": "r²SCAN", "program": "dft", "known_error": "On compounds other than oxides and halides in our tests, it missed measured formation enthalpies by 0.06 eV per atom and volumes by 1.6% on average. Its competing phases and elements may have used any of our builds. Put on one zero, their energies agreed within 0.13 meV per atom in nine of ten, but about one magnetic run in fifty ended in another state."}, "notes": ["A learned potential took the relaxation's first steps, and DFT finished it. No distortion of lower symmetry was looked for, except any that an order of spins or orbitals brings, so the crystal may be unstable against one.", "The hull is built from a list of measured and predicted phases of these elements, in the same method. Most of those were relaxed by a learned potential and then loosely by DFT, which in a few left the potential's cell as it was.", "The relaxed crystal is itself among the listed phases, one from the Materials Project.", "Its gap is called direct or indirect in the zone of the magnetic cell, which is twice as large as the crystal's primitive cell and folds its bands.", "The gap in r²SCAN is typically 20 to 30% too narrow, by our tests.", "r²SCAN can choose the wrong magnetic order, or give one to a crystal that really has none."], "caution": "Some of these results are doubtful; see the notes after them.", "structure": {"cell": {"a": 3.955, "c": 18.542}, "sites": [["Li", "3a", 0, 0, 0], ["Gd", "3b", 0, 0, 0.5], ["S", "6c", 0, 0, 0.2504]], "relaxed_in": "r²SCAN", "before_relaxation": {"source": "a calculated one from the Materials Project", "space_group": "R-3m", "cell": {"a": 3.955, "c": 18.506}, "sites": [["Li", "3a", 0, 0, 0], ["Gd", "3b", 0, 0, 0.5], ["S", "6c", 0, 0, 0.2507]]}}, "values": {"formation_energy_eV_per_atom": -2.071, "energy_above_hull_meV_per_atom": 0, "cohesive_energy_eV_per_atom": 4.95, "band_gap_eV": 2.34, "gap_is_direct": true, "least_direct_gap_eV": 2.34, "density_g_per_cm3": 4.53, "volume_Å3_per_atom": 20.94, "magnetic_order": "antiferromagnetic", "kind_of_order_is_decided_in_this_method": true, "net_moment_μB_per_formula_unit": 0.0, "dimensions_of_bonding": 3, "is_polar": false, "nearest_neighbours_Å": {"Li–S": 2.75, "Gd–S": 2.76}, "neighbours": {"Li": "6 S at 2.75 Å [LiS₆ octahedron]", "Gd": "6 S at 2.76 Å [GdS₆ octahedron]", "S": "3 Li at 2.75 Å and 3 Gd at 2.76 Å"}, "shortest_distances_of_other_pairs_Å": {"Li–Gd": 3.84, "Li–Li": 3.96, "Gd–Gd": 3.96}, "lowest_mixture_of_other_formulas": [{"formula": "Gd2S3", "space_group": "Pnma", "share_of_atoms": 0.625, "formation_energy_eV_per_atom": -2.356, "structure_is_from": "the Materials Project"}, {"formula": "Li2S", "space_group": "Fm-3m", "share_of_atoms": 0.375, "formation_energy_eV_per_atom": -1.511, "structure_is_from": "the Materials Project"}], "energy_above_that_mixture_meV_per_atom": -32}, "notes_on_the_results": {"notes": ["Through its 6 S, Li shares edges with 6 Li and 6 Gd, and corners with 6 Gd. Through its 6 S, Gd shares edges with 6 Li and 6 Gd, and corners with 6 Li.", "The formation energy is relative to bcc Li, ferromagnetic hcp Gd and orthorhombic S₈.", "Another structure of this formula, one built by analogy with a form of LiSmS₂, in space group I4_1/amd, lies 4 meV per atom above the crystal, which counts as a tie, and has nearly the same volume."]}, "run_times": {"relaxation_and_ground_state": ["r²SCAN single point, 9 runs (spin-polarised): from 3 s (4 atoms, 108 k-points) to 21 s (8 atoms, 250 k-points) on 4 vCPUs (Intel Xeon), summing to 91 s.", "r²SCAN relaxation (4 atoms, 108 k-points, spin-polarised, 6 steps): 4 s on 4 vCPUs (AMD EPYC 9R45).", "r²SCAN single point (8 atoms, 64 k-points, spin-polarised, light settings): 5 s on 4 vCPUs (AMD EPYC).", "r²SCAN single point with band energies (8 atoms, 250 k-points, bands at 121 k-points, spin-polarised): 22 s on 4 vCPUs (Intel Xeon 6975P-C).", "r²SCAN single point with band energies, 2 runs (8 atoms, 250 k-points, spin-polarised): 12 s (bands at 10 k-points) and 16 s (bands at 25 k-points) on 4 vCPUs (Intel Xeon 6975P-C).", "Together these used 10 vCPU-minutes."]}}